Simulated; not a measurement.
{"formula": "NaAtO3", "space_group": "Pnma", "property": "refractive index and optical absorption", "method": {"name": "r²SCAN by independent particles, moved to HSE06's gap, without excitons, local fields, phonons or spin–orbit coupling", "program": "dft", "known_error": "In our tests on 54 crystals with direct gaps over 1.2 eV, it missed the refractive index measured below the gap by 3% on average, while Abbe numbers were about a quarter too high, and absorption near the edge was often only half the measured."}, "notes": ["If p, d or f levels of At form a band edge, spin–orbit coupling mixes them, which can brighten a weak or forbidden transition, though not one that parity forbids.", "The onsets share the error of HSE06's gap. We have no test against measurement on compounds of Po or At, and in our tests on 56 of Tl, Pb or Bi, HSE06 without spin–orbit coupling missed the measured gap by 0.5 eV on average, and was usually too wide.", "The remaining notes are on the crystal's structure and ground state.", "Nearly all the compounds of At from which the hull is built are copies of like elements' compounds, so a missing competing phase is likelier than usual.", "Spin–orbit coupling, left out unless a result names it, is strong in At. In our r²SCAN tests it raised four astatides' formation energies by 0.2 eV per At atom, lowered KAtF₄'s by as much, and narrowed the astatides' gaps by up to 0.9 eV.", "The gap in r²SCAN is typically 20 to 30% too narrow, by our tests.", "With spin–orbit coupling a gap in r²SCAN is usually too narrow, so it needn't be nearer the real one than the gap without."], "caution": "Some of these results are doubtful; see the notes after them.", "values": {"refractive_index_at_long_wavelengths": 2.08, "electronic_permittivity": 4.32, "refractive_index_at_589_nm": 2.14, "refractive_index_at_589_nm_by_polarisation": {"along a": 2.03, "along b": 2.23, "along c": 2.17}, "birefringence_at_long_wavelengths": 0.184, "birefringence_at_589_nm": 0.207, "abbe_number": 24, "onset_of_direct_absorption_at_1_per_μm_eV": 5.01, "onset_above_band_gap_eV": 0.22, "onset_of_direct_absorption_at_10_per_μm_eV": 5.1, "direct_absorption_at_589_nm_per_μm": 0, "efficiency_of_an_ideal_solar_cell_0.5_μm_thick_by_direct_absorption_percent": 0.0}, "structure": {"cell": {"a": 6.336, "b": 7.615, "c": 5.858}, "sites": [["Na", "4a", 0, 0, 0], ["At", "4c", 0.0218, 0.25, 0.4992], ["O", "4c", 0.4011, 0.25, 0.6996], ["O", "8d", 0.1577, 0.5699, 0.6411]], "relaxed_in": "r²SCAN", "starting_structure": "a guess, made by putting other elements into another crystal's structure, with its cell estimated from like compounds, by learned potentials and a fit to DFT's volumes"}, "ground_state": {"method": "r²SCAN", "program": "dft", "energy_above_hull_meV_per_atom": 0, "magnetic_order": "none"}, "notes_on_the_results": {"notes": ["Every transition is moved up by 1.01 eV, which makes the least direct gap 4.87 eV, as in HSE06. The band gap in HSE06 is 4.79 eV, and without phonons nothing is absorbed between the two.", "The transition across r²SCAN's least direct gap, at Γ, is forbidden or nearly so: its Kane energy 2|p|²/m is under 0.01 eV. The first transition at that point whose mean Kane energy is 1 eV or more lies 0.36 eV higher.", "The polarisations' onsets lie close together: their spread, from where one reaches 1 per μm to where all do, is 0.04 eV.", "Up to 12 eV, the mean ε₂, smoothed by 0.1 eV, has peaks of 9.2 at 5.9 eV and 3.1 at 9.4 eV.", "Spin–orbit coupling, which is left out, narrows the least direct gap by 0.58 eV, and may move the onsets by as much."]}, "run_times": {"this_property": ["HSE06 single point with band energies (20 atoms, 24 k-points, bands at 5 k-points): 37 s on 16 vCPUs (Intel Xeon).", "r²SCAN single point with independent-particle optics, 2 runs (20 atoms, 72 k-points): 18 s (1 k-point for the optics, 35 empty bands) and 18 min (61 empty bands, k·p interpolation between the k-points) on 4 vCPUs.", "Together these used 84 vCPU-minutes."]}}